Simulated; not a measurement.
{"formula": "TlSrVS4", "space_group": "P2_1/m", "property": "electric field gradients and quadrupole couplings", "method": {"name": "r²SCAN+rVV10", "program": "dft", "known_error": "In our tests on 74 crystals, 83 quadrupole couplings of various elements lay typically 10% from the measured ones, and within 25% four times in five, though small ones can be far off."}, "notes": ["The gradients are for atoms at rest. Vzz is the tensor's principal value of largest size. A coupling is the size of eQVzz/h, for the isotope's tabulated quadrupole moment Q (Stone, IAEA, INDC(NDS)-0833, 2021). A site's number counts its element's sites in the structure's order.", "Spin–orbit coupling is left out, which can move the gradients at and beside Tl. In our tests it moved some heavy elements' by next to nothing, and Bi's in Bi₂Se₃ by over half.", "We haven't compared a gradient at Tl with measurement, so the known error doesn't cover it.", "The remaining notes are on the crystal's structure and ground state.", "The gap in r²SCAN+rVV10 is typically 20 to 30% too narrow, by our tests."], "caution": "Some of these results are doubtful; see the notes after them.", "values": {"sites": {"Tl": {"Vzz_1e21_V_per_m2": 2.69, "asymmetry": 0.23}, "Sr": {"Vzz_1e21_V_per_m2": 3.61, "asymmetry": 0.78, "isotope": "87Sr", "quadrupole_coupling_size_MHz": 26.6, "highest_NQR_line_MHz": 4.2}, "V": {"Vzz_1e21_V_per_m2": -1.42, "asymmetry": 0.61, "Vzz_axis": "at 25° to its shortest bond (to S)", "isotope": "51V", "quadrupole_coupling_size_MHz": 1.79, "highest_NQR_line_MHz": 0.368}, "S1": {"Vzz_1e21_V_per_m2": -1.12, "asymmetry": 0.89, "isotope": "33S", "quadrupole_coupling_size_MHz": 1.88, "highest_NQR_line_MHz": 1.06}, "S2": {"Vzz_1e21_V_per_m2": -1.44, "asymmetry": 0.02, "isotope": "33S", "quadrupole_coupling_size_MHz": 2.41, "highest_NQR_line_MHz": 1.21}, "S3": {"Vzz_1e21_V_per_m2": 0.64, "asymmetry": 0.24, "isotope": "33S", "quadrupole_coupling_size_MHz": 1.08, "highest_NQR_line_MHz": 0.545}}}, "structure": {"cell": {"a": 6.704, "b": 6.593, "c": 8.633, "beta": 107.83}, "sites": [["Tl", "2e", 0.215, 0.25, 0.4307], ["Sr", "2e", 0.2661, 0.25, 0.9532], ["V", "2e", 0.6996, 0.25, 0.804], ["S", "2e", 0.8748, 0.25, 0.058], ["S", "2e", 0.899, 0.25, 0.6525], ["S", "4f", 0.5069, 0.0055, 0.2492]], "relaxed_in": "r²SCAN+rVV10", "starting_structure": "a calculated one from the Alexandria database"}, "ground_state": {"method": "r²SCAN+rVV10", "program": "dft", "energy_above_hull_meV_per_atom": 0, "magnetic_order": "none"}, "notes_on_the_results": {"notes": ["By Löwdin's projections, V's d orbitals hold 3.72 electrons, and dxy + dx²−y² − (dxz + dyz)/2 − dz² is −0.06, with z along the axis of Vzz. These counts move charge from anions to cations, so they compare only between sites with like neighbours, and to about 0.03 electron. A positive imbalance makes Vzz more positive, but uneven p orbitals, which aren't counted, often outweigh it.", "Where the asymmetry is near 1, Vzz's sign and axis say little."]}, "run_times": {"this_property": ["r²SCAN+rVV10 single point with electric field gradients (14 atoms, 96 k-points): 11 s on 16 vCPUs (Intel Xeon).", "r²SCAN+rVV10 single point (14 atoms, 96 k-points): 18 s on 16 vCPUs (Intel Xeon).", "Together these used 7.7 vCPU-minutes."]}}